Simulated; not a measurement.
{"formula": "BaCrP2O7", "space_group": "P-1", "property": "lattice thermal conductivity", "of": {"temperature_K": 600}, "method": {"name": "the phonons' Boltzmann equation with three-phonon, four-phonon and isotope scattering but none by spins, and wave-like tunnelling between branches, on forces from r²SCAN+U", "program": "The DFT code, phono3py 4.13 and FourPhonon 1.3, with our own scripts for the force constants", "known_error": "In our test of r²SCAN near 300 K on 7 crystals with such strongly damped phonons, it was typically a factor of 1.4 from the measured value, and mostly too low. None of those was a metal or a magnet, or held hydrogen."}, "notes": ["The conductivity is a mean over directions, for the perfect lattice as it is at 0 K, whether or not that survives to this temperature.", "The force constants were fitted to the forces in 70 randomly displaced supercells, with Born charges found by perturbation theory with PBEsol+U, on the crystal as relaxed in that, with a U of 2.8 eV on Cr.", "The forces are those of the antiferromagnetic state that was calculated, at 0 K. Heat that the spins carry is left out, and so is their scattering of phonons. That scattering would lower the lattice's part, above all where the spins are disordered. In our test at 300 K, MnF₂, MnO and MnTe, and NiO and Fe₂O₃ with a U, came out at 0.7 to 1.4 times their measured conductivities, but Cr₂O₃ at 3.4 times.", "The strongest bonds set the cubic forces' share, which says little of a loosely held atom.", "The carriers' medians are weighted by the heat that each mode carries, and that of the free path needn't be the product of the other two. These medians follow whichever modes still carry the heat, so more scattering can raise them.", "The carriers' speed along a direction is only its part that way, and the figures that name no direction are of the mean.", "Branches are counted from the lowest at each wavevector.", "The phonons' mesh has 315 wavevectors, and a listed mode's share of the heat is that of all its equivalent wavevectors together. The modes nearest Γ also stand for the longer waves that the mesh misses, so their shares, and those of the lowest frequencies, depend on the mesh. The four-phonon rates are sampled at random, so the lifetime and share of a mode that is scattered mostly that way can be far off.", "Tunnelling between branches is in the conductivity, and is left out of the shares of the heat and of the medians.", "The grains' walls are taken to scatter every phonon. The values by axis within one grain have the bulk crystal's tunnelling.", "The heat capacity and the diffusivity too are the vibrations' alone.", "Wavevectors q are in the reciprocal axes of the conventional cell.", "The remaining notes are on the crystal's structure and ground state.", "In our tests on oxides, the gap in r²SCAN with a U missed measured ones by 0.5 eV on average, and was about as often too wide as too narrow.", "r²SCAN+U can choose the wrong magnetic order, or give one to a crystal that really has none."], "caution": "Some of these results are doubtful; see the notes after them.", "structure": {"cell": {"a": 5.367, "b": 7.342, "c": 7.6, "alpha": 76.58, "beta": 90.27, "gamma": 86.12}, "sites": [["Ba", "2i", 0.2225, 0.229, 0.4274], ["Cr", "2i", 0.205, 0.3509, 0.8999], ["P", "2i", 0.2763, 0.8231, 0.9021], ["P", "2i", 0.2866, 0.7352, 0.2896], ["O", "2i", 0.0644, 0.6118, 0.3006], ["O", "2i", 0.0682, 0.6868, 0.907], ["O", "2i", 0.2346, -0.0002, 0.759], ["O", "2i", 0.2644, 0.8818, 0.0956], ["O", "2i", 0.2749, 0.8469, 0.4332], ["O", "2i", 0.4673, 0.2806, 0.1014], ["O", "2i", 0.4664, 0.3831, 0.7032]], "relaxed_in": "r²SCAN+U (U = 1 eV on Cr)", "starting_structure": "a measured one from the Crystallography Open Database"}, "values": {"conductivity_W_per_m_K": 1.3, "conductivity_by_axis_W_per_m_K": {"a": 2.0, "b": 0.7, "c": 1.1}, "isotopically_pure_conductivity_W_per_m_K": 1.3, "conductivity_in_100_nm_grains_W_per_m_K": 1.2, "conductivity_by_axis_within_one_100_nm_grain_W_per_m_K": {"a": 1.9, "b": 0.64, "c": 1.0}, "frequency_below_which_heat_is_carried_in_100_nm_grains_cm-1": {"50%": 63, "90%": 584}, "percent_of_heat_by_the_lowest_three_branches_in_100_nm_grains": 53, "lattice_thermal_diffusivity_mm2_per_s": 0.46, "isochoric_heat_capacity_MJ_per_m3_K": 2.72, "heat_carriers": {"median_free_path_nm": 3.7, "median_speed_km_per_s": 2.3, "median_lifetime_ps": 1.6, "percent_of_heat_capacity_that_carries_half_the_heat": 1.3}, "heat_carriers_along_the_best_direction": {"median_speed_km_per_s": 1.9, "median_lifetime_ps": 0.99, "percent_of_heat_capacity_that_carries_half_the_heat": 2.1}, "heat_carriers_along_the_worst_direction": {"median_speed_km_per_s": 1.6, "median_lifetime_ps": 3.4, "percent_of_heat_capacity_that_carries_half_the_heat": 0.26}, "frequency_below_which_heat_is_carried_cm-1": {"50%": 57, "90%": 559}, "percent_of_heat_by_frequency_cm-1": {"0 to 200": 79, "200 to 400": 9, "400 to 600": 5, "600 to 800": 1, "800 to 1000": 1, "1000 to 1200": 5}, "percent_of_heat_by_branch": {"1": 21, "2": 21, "3": 14, "4": 3, "5": 2, "6": 2, "7 to 66": 36}, "modes_that_carry_the_most_heat": [{"branch": 3, "at": "q = (0, 1/7, 1/5)", "equivalent_wavevectors": 2, "frequency_cm-1": 50, "speed_km_per_s": 5.3, "lifetime_ps": 5.2, "percent_of_heat": 3.2}, {"branch": 1, "at": "q = (1/9, 0, 0)", "equivalent_wavevectors": 2, "frequency_cm-1": 14, "speed_km_per_s": 2.2, "lifetime_ps": 32, "percent_of_heat": 3.0}, {"branch": 2, "at": "q = (0, 1/7, 0)", "equivalent_wavevectors": 2, "frequency_cm-1": 17, "speed_km_per_s": 2.6, "lifetime_ps": 17, "percent_of_heat": 2.0}, {"branch": 3, "at": "q = (1/9, 1/7, 0)", "equivalent_wavevectors": 2, "frequency_cm-1": 47, "speed_km_per_s": 5.3, "lifetime_ps": 3.9, "percent_of_heat": 1.8}, {"branch": 2, "at": "q = (1/9, 0, 0)", "equivalent_wavevectors": 2, "frequency_cm-1": 19, "speed_km_per_s": 3.1, "lifetime_ps": 9.8, "percent_of_heat": 1.8}, {"branch": 3, "at": "q = (0, 0, 1/5)", "equivalent_wavevectors": 2, "frequency_cm-1": 51, "speed_km_per_s": 4.8, "lifetime_ps": 2.7, "percent_of_heat": 1.5}, {"branch": 3, "at": "q = (0, 1/7, 0)", "equivalent_wavevectors": 2, "frequency_cm-1": 28, "speed_km_per_s": 4.0, "lifetime_ps": 5.3, "percent_of_heat": 1.4}, {"branch": 2, "at": "q = (0, 0, 1/5)", "equivalent_wavevectors": 2, "frequency_cm-1": 23, "speed_km_per_s": 2.6, "lifetime_ps": 8.5, "percent_of_heat": 1.4}], "heat_capacity_weighted_anharmonic_linewidth_percent_of_frequency": 5.6, "that_linewidth_without_four_phonon_scattering_percent": 3.5, "cubic_forces_at_classical_thermal_displacements_percent_of_harmonic": 19, "four_phonon_percent_of_heat_carrying_phonons_scattering": 28, "tunnelling_percent_of_conductivity": 34}, "ground_state": {"method": "r²SCAN+U", "program": "dft", "energy_above_hull_meV_per_atom": 1, "magnetic_order": "antiferromagnetic"}, "notes_on_the_results": {"notes": ["The conductivity would be 35% higher without four-phonon scattering, and 1% lower in the relaxation-time approximation.", "Our own correction for the longest sound waves, which phono3py's mesh samples poorly, gives 8% of the conductivity.", "Tunnelling isn't calculated again for the mean values without four-phonon scattering, with one isotope of each element and in grains, but is held at 0.43 W/(m K).", "By the fitted force constants, the lowest optical mode at Γ is 52 cm⁻¹, moving the atoms mostly along a, with 50% of its kinetic energy on Ba, 28% on O, 11% on P and 11% on Cr; and the lowest mode of the waves that double the cell, at q = (0, 1/2, 0), is 25 cm⁻¹, moving the atoms mostly along a, with 43% of its kinetic energy on Ba, 28% on O, 16% on P and 13% on Cr. Under 40 cm⁻¹ the fit can be off by tens of cm⁻¹, and can hide a weak instability.", "At 600 K its phonons are strongly damped. Heat then also shifts their frequencies, which is left out, and can change the value by a third or more.", "A separate calculation of its harmonic spectrum, by frozen waves, found no imaginary mode at its own wavevectors."]}, "run_times": {"this_property": ["Drawing of randomly displaced supercells: 6 s on 4 vCPUs (AMD EPYC).", "r²SCAN+U single point, 74 runs (spin-polarised): from 22 s (132 atoms, 1 k-point) to 4.9 min (220 atoms, 6 k-points) on 16 vCPUs (AMD EPYC), summing to 98 min.", "PBEsol+U single point, 3 runs (44 atoms, spin-polarised): from 12 s (18 k-points) to 70 s (75 k-points) on 16 vCPUs (AMD EPYC), summing to 98 s.", "PBEsol+U search for the lowest filling of the orbitals (44 atoms, 6 k-points, spin-polarised, light settings): 18 s on 4 vCPUs (AMD EPYC).", "PBEsol+U relaxation (44 atoms, 18 k-points, spin-polarised, 7 steps): 32 s on 16 vCPUs (AMD EPYC).", "PBEsol+U single point with band energies, 2 runs (44 atoms, 75 k-points, spin-polarised): 76 s (bands at 66 k-points) and 90 s (bands at 88 k-points) on 16 vCPUs (AMD EPYC).", "PBEsol+U DFPT permittivity and Born charges with their ground state (44 atoms, 18 k-points, 32-point k-mesh for the field's response in a reduced basis, spin-polarised): 9.2 min on 16 vCPUs (AMD EPYC).", "phono3py and FourPhonon, phonon Boltzmann transport with three-phonon scattering and randomly sampled four-phonon processes, after a fit of force constants to given forces (22 atoms, 315 three-phonon q-points): 13 min on 16 vCPUs (AMD EPYC).", "Together these used 34 vCPU-hours."]}}